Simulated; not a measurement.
{"formula": "Pb3VBr8", "space_group": "R-3m", "property": "refractive index and optical absorption", "method": {"name": "r²SCAN+U+rVV10 by independent particles, moved to HSE06's gap, without excitons, local fields, phonons or spin–orbit coupling", "program": "dft", "known_error": "We have no test on magnets, and in our tests on 54 other crystals with direct gaps over 1.2 eV, it missed the refractive index measured below the gap by 3% on average."}, "notes": ["In a magnet one shift for all transitions is crude, and those within an ion's own shell, which colour many such crystals, are missing. Local fields would lower the index and the absorption most for light polarised perpendicular to its layers. In our tests on four layered semiconductors, that index less the one within the layers was 0.2 to 0.6 too high, so a large birefringence may be half the real one, and a small one many times too small or of the wrong sign. If p, d or f levels of Pb form a band edge, spin–orbit coupling mixes them, which can brighten a weak or forbidden transition, though not one that parity forbids, and can shrink the spread between polarisations.", "The onsets share the error of HSE06's gap. In our tests on 44 magnetic insulators of 3d metals, HSE06 missed the measured gap, mostly an edge of absorption, by 0.7 eV on average, and was usually too wide.", "The remaining notes are on the crystal's structure and ground state.", "In our tests on five chlorides and bromides, the gap in r²SCAN with a U was up to 1.5 eV too narrow.", "With spin–orbit coupling a gap in r²SCAN+U+rVV10 is usually too narrow, so it needn't be nearer the real one than the gap without.", "r²SCAN+U+rVV10 can choose the wrong magnetic order, or give one to a crystal that really has none."], "caution": "Some of these results are doubtful; see the notes after them.", "structure": {"cell": {"a": 8.537, "c": 18.977}, "sites": [["Pb", "9d", 0.5, 0, 0.5], ["V", "3b", 0, 0, 0.5], ["Br", "6c", 0, 0, 0.2569], ["Br", "18h", 0.1487, 0.8513, 0.5826]], "relaxed_in": "r²SCAN+U+rVV10 (U = 1 eV on V)", "starting_structure": "a calculated one from the Alexandria database"}, "values": {"refractive_index_at_long_wavelengths": 2.12, "electronic_permittivity": 4.51, "refractive_index_at_589_nm": 2.21, "refractive_index_at_589_nm_by_polarisation": {"across c": 2.25, "along c": 2.14}, "birefringence_at_long_wavelengths": 0.095, "birefringence_at_589_nm": 0.108, "abbe_number": 17, "onset_of_direct_absorption_at_1_per_μm_eV": 3.52, "onset_above_band_gap_eV": 0.64, "onset_of_direct_absorption_at_10_per_μm_eV": 4.51, "direct_absorption_at_589_nm_per_μm": 0, "efficiency_of_an_ideal_solar_cell_0.5_μm_thick_by_direct_absorption_percent": 1.8}, "ground_state": {"method": "r²SCAN+U+rVV10", "program": "dft", "energy_above_hull_meV_per_atom": 54, "magnetic_order": "antiferromagnetic", "kind_of_order_is_decided_in_this_method": false}, "notes_on_the_results": {"notes": ["Every transition is moved up by 0.63 eV, which makes the least direct gap 2.89 eV, as in HSE06. That is also its band gap, to within 0.02 eV.", "The transition across r²SCAN+U+rVV10's least direct gap is weak: its Kane energy 2|p|²/m is 0.04 eV, as a mean over polarisations (0.01 across c and 0.11 along c). The first transition at that point whose mean Kane energy is 1 eV or more lies 1.49 eV higher.", "Direct absorption that is under 1 per μm, but can still matter in a thick piece, begins at the least direct gap of 2.89 eV.", "Some polarisation reaches 1 per μm at 3.35 eV, and at 3.56 eV all of them do, a spread of 0.21 eV. By axis, it is first reached at 3.54 eV across c and 3.35 eV along c. In between, the strongest absorption falls back to 1.2 per μm, at 3.55 eV.", "Up to 10 eV, the mean ε₂, smoothed by 0.1 eV, has a peak of 11 at 5.8 eV.", "Sunlight (AM1.5G) offers 2.5 mA/cm² above the band gap of 2.88 eV, of which a film 500 nm thick on a mirror, with no reflection at its front, absorbs 0.8. With only the radiative loss of a perfect absorber with that gap, a film's efficiency would be 1.8%.", "The order of its spins splits polarisations that the given structure makes alike, so the spread of the onsets is unsure, and the birefringence may owe something to that order.", "Spin–orbit coupling, which is left out, narrows the band gap by an estimated 0.43 eV, and may move the onsets by as much. The Abbe number would be lower, with the edge so near to blue light. A solar cell's efficiency could be far from this one.", "The remaining notes are on the crystal's structure and ground state.", "The magnetic order is undecided, since the lowest states are too close to rank with confidence. The spins lie 8.0 Å or more apart and hardly couple, so they would be paramagnetic at all but the lowest temperatures.", "The gap depends on the order: in r²SCAN+U+rVV10 and on the same k-points, another state, with a net moment of 3.0 μB per formula unit, has a gap that is 0.06 eV narrower."]}, "run_times": {"this_property": ["HSE06 single point with band energies (24 atoms, 12 k-points, bands at 7 k-points, spin-polarised): 72 s on 32 vCPUs (Intel Xeon).", "r²SCAN+U+rVV10 single point with independent-particle optics (24 atoms, 64 k-points, 258 bands, k·p interpolation between the k-points, spin-polarised): 3.7 min on 16 vCPUs (Intel Xeon).", "r²SCAN+U+rVV10 single point with independent-particle optics (24 atoms, 64 k-points, 1 k-point for the optics, 57 empty bands, spin-polarised): 88 s on 16 vCPUs (Intel Xeon).", "Together these used 2.0 vCPU-hours."]}}